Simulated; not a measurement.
{"series": "Permittivity and gap: rutile TiO₂ with n times 1 Dy for Ti and 1 F for O, in the lowest arrangement found, stress-free", "what_changes": "the share", "about": "These values are gathered from the members' own records, and the series may have further members that aren't given here. A pair of members is compared in the methods that have both. The methods disagree on it if two put it in opposite orders, each by more than any stated margin, and it's otherwise too close to tell if one is within that margin. Signs are counted likewise. A percentage is null where the mean size is within the margin. Agreement between methods doesn't show that they're right.", "quantities": [{"quantity": "1000 over the mean static permittivity", "methods_and_checks": [{"for": ["n = 0"], "about": "DFT in VASP at 0 K, in small ordered cells, from structures that the learned potential PET-MAD proposed. Each functional has its own relaxations. A ferroelectric cell's permittivity is that of one frozen domain. So a dopant or strain that makes it more polar can lower it here, and yet raise it at room temperature, by bringing the Curie point nearer. No such permittivity has a check against measurements. Of the checks against measurements that bear on such cells, r²SCAN+rVV10 passed 1 and missed 2, as the members' records say. Undoped rutile TiO₂ is much too soft here. Its permittivity in r²SCAN+rVV10 is about 270 along a and 440 along c, against a measured 90 and 167 at room temperature, and 115 and 251 at 4 K (Samara and Peercy). So it probably turns polar too readily with strain or dopants. In PBEsol even the stress-free crystal distorts, by its vibration at (½, ½, ¼), which the real one doesn't."}, {"for": ["n = 1 in 16 formula units, Ti₁₅DyO₃₁F", "n = 1 in 8 formula units, Ti₇DyO₁₅F"], "about": "DFT in VASP at 0 K, in small ordered cells, from structures that the learned potential PET-MAD proposed. Each functional has its own relaxations. A ferroelectric cell's permittivity is that of one frozen domain. So a dopant or strain that makes it more polar can lower it here, and yet raise it at room temperature, by bringing the Curie point nearer. No such permittivity has a check against measurements. Of the checks against measurements that bear on such cells, r²SCAN+rVV10 passed 1 and missed 3, as the members' records say. It missed the check of changes with doping and alloying. A doped cell is one arrangement in one shape of cell, either of which can decide the sign of a change. Undoped rutile TiO₂ is much too soft here. Its permittivity in r²SCAN+rVV10 is about 270 along a and 440 along c, against a measured 90 and 167 at room temperature, and 115 and 251 at 4 K (Samara and Peercy). So it probably turns polar too readily with strain or dopants. In PBEsol even the stress-free crystal distorts, by its vibration at (½, ½, ¼), which the real one doesn't."}], "members": [{"member": "n = 0", "note": "Its own record lists a doubt.", "r²SCAN+rVV10": 3.1, "PBEsol": 2.1, "LDA": 4.1}, {"member": "n = 1 in 16 formula units, Ti₁₅DyO₃₁F", "note": "By formal charges, its ions' shifts give a polarisation in µC/cm² of 9 in r²SCAN+rVV10, 9.7 in PBEsol and 8 in the LDA. Its own record lists a doubt.", "r²SCAN+rVV10": 5.8, "PBEsol": 4.6, "LDA": 6.5}, {"member": "n = 1 in 8 formula units, Ti₇DyO₁₅F", "note": "By formal charges, its ions' shifts give a polarisation in µC/cm² of 12.9 in r²SCAN+rVV10, 14.9 in PBEsol and 11.1 in the LDA. In the LDA a direction is too flat to resolve, so the value may be as low as 0. Its own record lists a doubt.", "r²SCAN+rVV10": 14.9, "PBEsol": 16.3, "LDA": 9.3}], "agreement": {"margin": 0.3, "all methods": {"on_each_member's_sign": {"agree": 3, "disagree": 0}, "on_each_pair's_order": {"agree": 3, "disagree": 0}}, "PBEsol against r²SCAN+rVV10": {"on_each_member's_sign": {"agree": 3, "disagree": 0}, "on_each_pair's_order": {"agree": 3, "disagree": 0}, "mean_difference": -0.267, "mean_absolute_difference_as_percent_of_the_mean_size": 15.1, "mean_absolute_difference_in_changes_between_members_as_percent_of_their_mean_size": 22.0}, "LDA against r²SCAN+rVV10": {"on_each_member's_sign": {"agree": 3, "disagree": 0}, "on_each_pair's_order": {"agree": 3, "disagree": 0}, "mean_difference": -1.3, "mean_absolute_difference_as_percent_of_the_mean_size": 30.7, "mean_absolute_difference_in_changes_between_members_as_percent_of_their_mean_size": 55.9}}}, {"quantity": "the permittivity between fields of ±1 MV/cm along the most polarisable axis", "methods_and_checks": [{"for": ["n = 0"], "about": "DFT in VASP at 0 K, in small ordered cells, from structures that the learned potential PET-MAD proposed. Each functional has its own relaxations. Of the checks against measurements that bear on such cells, r²SCAN+rVV10 passed none and missed 1, as the members' records say."}, {"for": ["n = 1 in 16 formula units, Ti₁₅DyO₃₁F", "n = 1 in 8 formula units, Ti₇DyO₁₅F"], "about": "DFT in VASP at 0 K, in small ordered cells, from structures that the learned potential PET-MAD proposed. Each functional has its own relaxations. Of the checks against measurements that bear on such cells, r²SCAN+rVV10 passed none and missed 1, as the members' records say. A doped cell is one arrangement in one shape of cell, either of which can decide the sign of a change."}], "members": [{"member": "n = 0", "note": "Its own record lists a doubt.", "r²SCAN+rVV10": 304.0, "PBEsol": 415.0, "LDA": 272.0}, {"member": "n = 1 in 16 formula units, Ti₁₅DyO₃₁F", "note": "Its own record lists a doubt.", "r²SCAN+rVV10": 212.0, "PBEsol": 258.0, "LDA": 221.0}, {"member": "n = 1 in 8 formula units, Ti₇DyO₁₅F", "note": "Its own record lists a doubt.", "r²SCAN+rVV10": 68.9, "PBEsol": 60.5, "LDA": 77.5}], "agreement": {"margin": 8.2, "all methods": {"on_each_member's_sign": {"agree": 3, "disagree": 0}, "on_each_pair's_order": {"agree": 3, "disagree": 0}}, "PBEsol against r²SCAN+rVV10": {"on_each_member's_sign": {"agree": 3, "disagree": 0}, "on_each_pair's_order": {"agree": 3, "disagree": 0}, "mean_difference": 49.5, "mean_absolute_difference_as_percent_of_the_mean_size": 28.3, "mean_absolute_difference_in_changes_between_members_as_percent_of_their_mean_size": 50.8}, "LDA against r²SCAN+rVV10": {"on_each_member's_sign": {"agree": 3, "disagree": 0}, "on_each_pair's_order": {"agree": 3, "disagree": 0}, "mean_difference": -4.8, "mean_absolute_difference_as_percent_of_the_mean_size": 8.5, "mean_absolute_difference_in_changes_between_members_as_percent_of_their_mean_size": 17.4}}}, {"quantity": "the gap, in eV", "methods_and_checks": [{"for": ["n = 0"], "about": "DFT in VASP at 0 K, in small ordered cells, from structures that the learned potential PET-MAD proposed. Each functional has its own relaxations, but for the hybrids and any G₀W₀, which are on the r²SCAN+rVV10 structures. Of the checks against measurements that bear on such cells, HSE06 passed 1 and missed none, as the members' records say."}, {"for": ["n = 1 in 16 formula units, Ti₁₅DyO₃₁F", "n = 1 in 8 formula units, Ti₇DyO₁₅F"], "about": "DFT in VASP at 0 K, in small ordered cells, from structures that the learned potential PET-MAD proposed. Each functional has its own relaxations, but for the hybrids and any G₀W₀, which are on the r²SCAN+rVV10 structures. Of the checks against measurements that bear on such cells, HSE06 passed 1 and missed none, as the members' records say. A doped cell is one arrangement in one shape of cell, either of which can decide the sign of a change."}], "members": [{"member": "n = 0", "note": "Its own record lists a doubt.", "r²SCAN+rVV10": 2.21, "PBEsol": 1.87, "LDA": 1.84, "HSE06": 3.4, "dielectric-dependent hybrid": 3.0, "G₀W₀": 3.56}, {"member": "n = 1 in 16 formula units, Ti₁₅DyO₃₁F", "note": "Its own record lists a doubt.", "r²SCAN+rVV10": 2.32, "PBEsol": 1.99, "LDA": 1.92, "HSE06": 3.51, "dielectric-dependent hybrid": 3.23}, {"member": "n = 1 in 8 formula units, Ti₇DyO₁₅F", "note": "Its own record lists a doubt.", "r²SCAN+rVV10": 2.55, "PBEsol": 2.25, "LDA": 2.13, "HSE06": 3.74, "dielectric-dependent hybrid": 3.6}], "agreement": {"margin": 0.02, "all methods": {"on_each_member's_sign": {"agree": 3, "disagree": 0}, "on_each_pair's_order": {"agree": 3, "disagree": 0}}, "PBEsol against r²SCAN+rVV10": {"on_each_member's_sign": {"agree": 3, "disagree": 0}, "on_each_pair's_order": {"agree": 3, "disagree": 0}, "mean_difference": -0.323, "mean_absolute_difference_as_percent_of_the_mean_size": 13.7, "mean_absolute_difference_in_changes_between_members_as_percent_of_their_mean_size": 11.8}, "LDA against r²SCAN+rVV10": {"on_each_member's_sign": {"agree": 3, "disagree": 0}, "on_each_pair's_order": {"agree": 3, "disagree": 0}, "mean_difference": -0.397, "mean_absolute_difference_as_percent_of_the_mean_size": 16.8, "mean_absolute_difference_in_changes_between_members_as_percent_of_their_mean_size": 14.7}, "HSE06 against r²SCAN+rVV10": {"on_each_member's_sign": {"agree": 3, "disagree": 0}, "on_each_pair's_order": {"agree": 3, "disagree": 0}, "mean_difference": 1.19, "mean_absolute_difference_as_percent_of_the_mean_size": 50.4, "mean_absolute_difference_in_changes_between_members_as_percent_of_their_mean_size": 0.0}, "dielectric-dependent hybrid against r²SCAN+rVV10": {"on_each_member's_sign": {"agree": 3, "disagree": 0}, "on_each_pair's_order": {"agree": 3, "disagree": 0}, "mean_difference": 0.917, "mean_absolute_difference_as_percent_of_the_mean_size": 38.8, "mean_absolute_difference_in_changes_between_members_as_percent_of_their_mean_size": 76.5}}}]}